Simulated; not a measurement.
{"formula": "K3LuV2O8", "space_group": "P-3m1", "property": "refractive index and optical absorption", "method": {"name": "r²SCAN by independent particles, moved to HSE06's gap, without excitons, local fields, phonons or spin–orbit coupling", "program": "dft", "known_error": "In our tests on 54 crystals with direct gaps over 1.2 eV, it missed the refractive index measured below the gap by 3% on average, while Abbe numbers were about a quarter too high, and absorption near the edge was often only half the measured."}, "notes": ["r²SCAN puts lutetium's filled 4f level too high, so it may form the valence top here or mix into it, where a real crystal's doesn't.", "The onsets share the error of HSE06's gap. In our tests on 35 oxides of early transition metals to which it gave over 4 eV, HSE06's gap was always wider than the measured one, mostly an edge of absorption, by 1.0 eV on average.", "The remaining notes are on the crystal's structure and ground state.", "In a chromate or an alkali metal's vanadate, the gap in r²SCAN can be too wide, as four were by 15 to 23% in our tests."], "structure": {"cell": {"a": 5.866, "c": 7.486}, "sites": [["K", "1a", 0, 0, 0], ["K", "2d", "1/3", "2/3", 0.3179], ["Lu", "1b", 0, 0, 0.5], ["V", "2d", "1/3", "2/3", 0.7573], ["O", "2d", "1/3", "2/3", 0.9769], ["O", "6i", 0.1736, 0.8264, 0.6752]], "relaxed_in": "r²SCAN", "starting_structure": "a measured one from the Crystallography Open Database"}, "values": {"refractive_index_at_long_wavelengths": 1.84, "electronic_permittivity": 3.39, "refractive_index_at_589_nm": 1.88, "refractive_index_at_589_nm_by_polarisation": {"across c": 1.86, "along c": 1.93}, "birefringence_at_long_wavelengths": 0.068, "birefringence_at_589_nm": 0.071, "abbe_number": 29, "onset_of_direct_absorption_at_1_per_μm_eV": 5.11, "onset_above_band_gap_eV": 0.12, "onset_of_direct_absorption_at_10_per_μm_eV": 5.34, "direct_absorption_at_589_nm_per_μm": 0, "efficiency_of_an_ideal_solar_cell_0.5_μm_thick_by_direct_absorption_percent": 0.0}, "ground_state": {"method": "r²SCAN", "program": "dft", "energy_above_hull_meV_per_atom": 0, "magnetic_order": "none"}, "notes_on_the_results": {"notes": ["Every transition is moved up by 1.22 eV, which makes the least direct gap 5.11 eV, as in HSE06. The band gap in HSE06 is 5.00 eV, and without phonons nothing is absorbed between the two.", "The transition across r²SCAN's least direct gap, at Γ, is weak: its Kane energy 2|p|²/m is 0.55 eV, as a mean over polarisations (0.25 across c and 1.2 along c). Several states lie at each end, and the Kane energy is summed over those at one end. The first transition at that point whose mean Kane energy is 1 eV or more lies 0.19 eV higher.", "Up to 12 eV, the mean ε₂, smoothed, has peaks of 4.3 at 5.7 eV, 6.2 at 7.1 eV and 5.3 at 9.6 eV."]}, "run_times": {"this_property": ["HSE06 single point with band energies (14 atoms, 36 k-points, bands at 3 k-points): 19 s on 16 vCPUs (AMD EPYC).", "r²SCAN single point with independent-particle optics, 2 runs (14 atoms, 100 k-points): 10 s (1 k-point for the optics, 41 empty bands) and 5.5 min (62 empty bands) on 4 vCPUs (AMD EPYC).", "Together these used 28 vCPU-minutes."]}}